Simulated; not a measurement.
{"formula": "Mg2Ni5AlB2", "space_group": "P4/mbm", "property": "orbital make-up of the electronic states", "method": {"name": "r²SCAN, with Löwdin's projections of the states", "program": "our DFT code", "known_error": "In our tests on 61 crystals, our DFT code and VASP agreed within 0.05 eV on a centre and 1 point on a share nine times in ten, but another choice of orbitals often changes a share by 10 to 60% of itself, and typically moves a centre by 0.1 eV, or by 0.3 for an early metal's d and 0.7 for a metal's p."}, "notes": ["Our DFT code projects the states on free atoms' orbitals, made orthogonal by Löwdin's method, and our own script averages over energy, so counts and shares are approximate.", "A shell's centre is the mean energy of the middle 80% of its filled states, over all its element's atoms, and its marks are the means around their 10% and 90% points. Its count includes its share of the bonds, so a formally empty shell has one too.", "Energies are from the Fermi level, and states are counted down to −12 eV, or −17 for Al 3p and B 2p. A shell may have gaps between its marks, so its centre is a mean and needn't be a level. Weight in a distant band can pull a mark far out, and the centre too.", "Densities of states are of both spins, and are converged to about 5%, except beside narrow peaks and in dips. Those at the Fermi level are averaged over about 0.1 eV, so beside a steep edge they take in its tail.", "The rest of the states lies in shells that aren't named, such as most elements' outer s, or in no orbital, as between the atoms. Most metals' empty p shells aren't projected on, so their neighbours' counts and shares take in part of that weight."], "caution": "The crystal's structure or ground state is in some doubt; see the notes after the results.", "values": {"filled_shells": {"Ni 3d": {"electrons_per_atom": 8.9, "centre_eV": -2.5, "lower_mark_eV": -4.4, "upper_mark_eV": -1.3}, "Al 3p": {"electrons_per_atom": 2.7, "centre_eV": -3.8, "lower_mark_eV": -7.3, "upper_mark_eV": -1.0}, "B 2p": {"electrons_per_atom": 2.9, "centre_eV": -4.63, "lower_mark_eV": -7.2, "upper_mark_eV": -1.4}}, "states_at_the_fermi_level_per_eV_per_atom": 0.52, "mean_states_per_eV_per_atom_in_ranges_from_the_fermi_level": {"−1.5 to 0 eV": 0.48, "−0.3 to 0 eV": 0.48, "0 to 0.3 eV": 0.47, "0 to 1.5 eV": 0.31}, "shares_at_the_fermi_level_percent": {"Ni 3d": 59, "B 2p": 16, "Al 3p": 6, "the rest": 19}, "states_at_the_fermi_level_per_eV_per_atom_of_its_element": {"Ni 3d": 0.61, "Al 3p": 0.29, "B 2p": 0.42}}, "structure": {"cell": {"a": 8.669, "c": 2.905}, "sites": [["Mg", "4g", 0.1772, 0.6772, 0], ["Ni", "2c", 0, 0.5, 0.5], ["Ni", "8j", 0.0688, 0.2236, 0.5], ["Al", "2a", 0, 0, 0], ["B", "4g", 0.3795, 0.8795, 0]], "relaxed_in": "r²SCAN", "starting_structure": "a calculated one from the Alexandria database"}, "ground_state": {"method": "r²SCAN", "program": "our DFT code", "energy_above_hull_meV_per_atom": 9, "magnetic_order": "ferromagnetic", "kind_of_order_is_decided_in_this_method": false}, "notes_on_the_results": {"notes": ["Within 1.5 eV of the Fermi level the density of states, per eV and atom and averaged over about 0.1 eV, is highest (1.35) at the lower end of that range. Within 1.5 eV of the Fermi level it is lowest (0.22) at +1.35 eV.", "The remaining notes are on the crystal's structure and ground state.", "The magnetic order is undecided, since the lowest states are too close to rank with confidence. DFT often gives a metal weak moments that the real one lacks, so this one's may not be real."]}, "run_times": {"this_property": ["Our DFT code, r²SCAN single point with density of states (20 atoms, 192 k-points, 1,472-point k-mesh for the density of states, spin-polarised): 1.7 min on 16 vCPUs (AMD EPYC)."]}}